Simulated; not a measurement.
{"formula": "Al2CS", "space_group": "P-4m2", "property": "point defect", "of": {"defect": "S on C's site"}, "method": {"name": "r²SCAN supercell at one k-point, searched from several starting structures in PBEsol, corrected for its size, and set against HSE06's band edges", "program": "VASP 6.6.1, with our DFT code for the band edges and the permittivity, and pydefect 0.10.1 for the correction"}, "notes": ["Charges from +2 to 0 were calculated, in a supercell of 64 atoms whose images lie 10.3 Å apart. There, at one mean-value k-point, away from Γ, VASP relaxed nine defect structures with PBEsol, and then, with r²SCAN, the best at each charge that the defect held. A relaxation stops, often at its first step in the second functional, once it is predicted to gain under 4 meV more in the first or 8 meV in the second, and that gain is counted. One that runs out of steps may have up to 50 meV left. The size correction (after Kumagai and Oba) uses a static permittivity of 9.4 to 11.0 by axis.", "Aligned by the mean electrostatic potential, HSE06's valence-band top lies 0.46 eV below r²SCAN's, and its conduction-band bottom 0.08 eV below r²SCAN's, whose gap is 0.80 eV with the supercell's settings. Unless it is said below, a deep level stays put while those edges move, so its depth changes by that edge's shift.", "Only the nearest neighbours are listed, so longer bonds may be left out."], "caution": "Some of these results are doubtful; see the notes after them.", "structure": {"cell": {"a": 3.443, "c": 5.131}, "sites": [["Al", "2g", 0, 0.5, 0.1885], ["C", "1a", 0, 0, 0], ["S", "1c", 0.5, 0.5, 0.5]], "relaxed_in": "r²SCAN", "starting_structure": "a calculated one from the Open Quantum Materials Database"}, "values": {"host_band_gap_eV": 1.19, "stable_charges": [2, 1, 0], "further_charges_may_be_stable": true, "transition_levels": [{"charges": "+2/+1", "above_valence_band_eV": 1.04, "below_conduction_band_eV": 0.15, "kind": "shallow donor"}, {"charges": "+1/0", "above_valence_band_eV": 1.15, "below_conduction_band_eV": 0.04, "kind": "shallow donor"}], "formation_energy_with_fermi_level_at_valence_band_top_eV": {"+2": -2.81, "+1": -1.78, "0": -0.63}, "formation_energy_with_fermi_level_in_mid_gap_eV": -1.63, "growth_for_these_energies": {"favours_the_defect": "most", "chemical_potentials_from_elements_at_0_K_eV": {"S": -2.27, "C": -0.51}, "in_equilibrium_with": ["the phases into which the crystal would decompose, in its place", "elemental Al", "solid Al₄C₃ from the Materials Project", "solid Al₄CS₄ from our own calculations"]}, "opposite_growth": {"chemical_potentials_from_elements_at_0_K_eV": {"S": -2.01, "C": 0.0}, "in_equilibrium_with": ["the phases into which the crystal would decompose, in its place", "elemental C", "solid Al₄C₃ from the Materials Project", "solid Al₄CS₄ from our own calculations"], "adds_to_formation_energy_eV": 0.26}}, "ground_state": {"method": "r²SCAN", "program": "our DFT code", "energy_above_hull_meV_per_atom": 48, "magnetic_order": "none"}, "notes_on_the_results": {"notes": ["Its formation energy is below zero at every Fermi level, so either the crystal takes up this defect in bulk, or a competing phase that would limit it isn't listed.", "The level (+2/+1) is shallow: no deeper state of its electron was found by a search that began in PBEsol, and a hydrogen-like model with a calculated band mass of 0.28 free-electron masses binds it by roughly 0.15 eV. The level (+1/0) is shallow: no deeper state of its electron was found by a search that began in PBEsol, and a hydrogen-like model with a calculated band mass of 0.28 free-electron masses binds it by roughly 0.039 eV.", "At a charge of +2, it has 4 Al at 2.37 Å, where C had 4 Al at 1.97 Å.", "These energies put the crystal 25 meV per atom above its competing phases of other formulas, which is within the functional's error, so it is taken as level with them, which narrows the chemical potentials' range or fixes them.", "No run was made at a negative charge, since the search stops where PBEsol shows no level of the defect's own for more electrons, so such a state isn't ruled out.", "The remaining notes are on the crystal's structure and ground state.", "The crystal lies 48 meV per atom above another structure of this formula, one from OQMD in space group I-42d.", "At its size, the gap in r²SCAN is typically 20 to 40% too narrow, by our tests, and can be under half the real one."], "on_the_method": {"known_error": "This sort of defect wasn't checked systematically, but donors' levels deeper than 0.1 eV were 0.4 eV from measured ones on average, and anion vacancies' 0.6 eV; formation energies were 0.5 eV off for Schottky and Frenkel pairs, nearly all in halides, and a like calculation of neutral oxygen vacancies was 0.8 eV off."}}, "run_times": {"this_property": ["Our DFT code, r²SCAN single point (4 atoms, 150 k-points): 5 s on 4 vCPUs (Intel Xeon).", "Our DFT code, HSE06 single point with band energies (4 atoms, 256 k-points, bands at 1 k-point): 13 s on 16 vCPUs (Intel Xeon).", "Our DFT code, r²SCAN single point with band energies (4 atoms, 432 k-points, bands at 4 k-points): 8 s on 4 vCPUs (Intel Xeon).", "Our DFT code, r²SCAN DFPT Γ-point phonons, permittivity and Born charges with their ground state (4 atoms, 256 k-points, further k-points of its own for the field's response): 20 s on 4 vCPUs (AMD EPYC).", "pydefect, finite-size charge corrections, 6 runs: 2 to 4 s each on 4 vCPUs (Intel Xeon), summing to 18 s.", "Its runs, timed or not, include those on the perfect crystal, and any on an element, but not those behind its hull of competing phases."]}}